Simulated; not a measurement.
{"formula": "Ni2Au3Zn4", "space_group": "C2/m", "property": "Mössbauer parameters", "of": {"nucleus": "197Au"}, "method": {"name": "r²SCAN", "program": "dft", "known_error": "Those of linear gold(I) were 11 to 38% too small, and those of square-planar gold(III) up to 1.9 mm/s off, most of all where the measured one is near zero."}, "notes": ["Spin–orbit coupling is left out, which can move the gradients at and beside Au. In our tests it moved some heavy elements' by next to nothing, and Bi's in Bi₂Se₃ by over half.", "The line was fitted to shifts from −1.47 to +2.45 mm/s, so one outside that range may be further off."], "structure": {"cell": {"a": 8.315, "b": 3.845, "c": 8.22, "beta": 104.39}, "sites": [["Ni", "4i", 0.336, 0, 0.7913], ["Au", "2a", 0, 0, 0], ["Au", "4i", 0.329, 0, 0.4211], ["Zn", "4i", 0.0055, 0, 0.3273], ["Zn", "4i", 0.3329, 0, 0.1066]], "relaxed_in": "r²SCAN", "starting_structure": "a calculated one from the Alexandria database"}, "values": {"sites": {"Au1": {"isomer_shift_mm_per_s": null, "quadrupole_splitting_mm_per_s": 1.65, "Vzz_1e21_V_per_m2": 15.6, "asymmetry": 0.11, "Vzz_axis": "at 47° to its shortest bond (to Zn)"}, "Au2": {"isomer_shift_mm_per_s": null, "quadrupole_splitting_mm_per_s": -0.61, "Vzz_1e21_V_per_m2": -5.47, "asymmetry": 0.52, "Vzz_axis": "at 52° to its shortest bond (to Zn)"}}}, "ground_state": {"method": "r²SCAN", "program": "dft", "energy_above_hull_meV_per_atom": 43, "magnetic_order": "none"}, "notes_on_the_results": {"notes": ["The parameters are for atoms at rest. Velocities are for the γ ray of 77.3 keV. The splitting has the sign of eQVzz, for the ground level's tabulated quadrupole moment Q of +547 mb (Stone, IAEA, INDC(NDS)-0833, 2021). A site's number counts its element's sites in the structure's order.", "At Au1 the isomer shift comes out as +2.75 mm/s.", "At Au2 the isomer shift comes out as +1.98 mm/s.", "By Löwdin's projections in the DFT code, Au1's d orbitals hold 9.74 electrons, and dxy + dx²−y² − (dxz + dyz)/2 − dz² is −0.01, with z along the axis of Vzz; Au2's d orbitals hold 9.76 electrons, and dxy + dx²−y² − (dxz + dyz)/2 − dz² is 0.00, with z along the axis of Vzz. These counts move charge from anions to cations, so they compare only between sites with like neighbours, and to about 0.03 electron. A positive imbalance makes Vzz more positive, but uneven p orbitals, which aren't counted, often outweigh it.", "The isomer shift is against a source in Pt, from the density at the nucleus by a straight line that is fitted to the measured shifts of 12 sites. It misses those by nearly a fifth of their range, so the shift isn't given as a value."]}, "run_times": {"this_property": ["r²SCAN single point with electric field gradients (9 atoms, 3,072 k-points): 82 s on 16 vCPUs (Intel Xeon).", "r²SCAN single point with electric field gradients on a coarser k-mesh as a check (9 atoms, 1,600 k-points): 2.7 min on 4 vCPUs (Intel Xeon).", "r²SCAN single point (9 atoms, 768 k-points): 31 s on 16 vCPUs (Intel Xeon).", "Together these used 41 vCPU-minutes."]}}